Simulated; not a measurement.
{"subject": "A step of wet etching: the Mo–O bond of MoO₂(OH)–OMoO₂OH, attacked in water by HF₂⁻, with no further water molecules", "context": "The cluster is a free molecule that stands for one site of MoO₃, as on the metal in an oxidising bath, with no lattice to hold it. A metal starts with at most four neighbours here, fewer than it has in many solids, and so may react far more easily than its film. Its levels include its uptake of water, which is taken to be fast, so they aren't like for like with a nonmetal's. It can take up only the case's own few waters, which it shares with any second metal, so it may still have too few. The etchant is met in buffered and dilute HF. Clusters and etchants are crossed systematically, so this needn't be a workable etch, and one step's rate isn't a film's etch rate.", "cluster_smiles": "[O]=[Mo](=[O])([OH])[O:2][Mo:1](=[O])(=[O])[OH]", "etchant_smiles": "[F-:3].F", "numbered_atoms": "1 is the centre, 2 leaves it, and 3 or an atom like it attacks. Protons on N, O, S and halogens are free to move, so the names are of the starting forms.", "total_charge": -1, "method": {"search": "A learned potential (OrbMol-v2), with a correction for the solvent that we fitted to DFT, searched at random for the complexes, intermediates and saddles, with protons passing directly or by way of the other molecules. It kept only paths on which the named etchant breaks the named bond, though a water may bind the centre too, and which leave the cluster's other bonds whole. So an attack by another of the molecules, on another bond or on a capping group may be faster. It also left out structures with a further bridge to a metal, which can be much lower. Most of that search ran on a quicker network that we taught to copy the potential, which then refined the lowest. A second search tried more of the waters on each metal, and other ways of sharing them and their protons, at the minima and saddles of the likelier paths, and a third did so again at those that then seemed to decide the barrier. DFT converged those that seemed clearly lower, and ωB97M-V chose among them. B3LYP-D4 binds each of a metal's ligands about 10 kJ/mol more weakly than ωB97M-V. That, and its liking for H₃O⁺, were then allowed for in choosing those forms, the paths and the side wells. All structures are closed shells, so no path by way of radicals, or of the solid's own electrons and holes, was searched.", "structures_and_vibrations": "B3LYP-D4 in PySCF, in a C-PCM continuum of water with SMD's radii (but at least 2 Å for metals), then converged the lowest candidates, followed each saddle downhill to both its ends by relaxations in short steps, and gave the vibrations, by differences of its forces. Its basis is def2-SVP on H to F, and def2-TZVP on heavier atoms without the main groups' f functions, with diffuse functions on N, chalcogens and halogens. Every structure, vibration and energy here is from DFT or beyond. ", "energies": "Final energies are single points by PySCF, in the def2-TZVPD basis with density fitting, in SMD's continuum of water at 25 °C, with SMD18's radii for Br and I and at least 2 Å for each metal. Elements past Kr have def2's scalar-relativistic core potentials, and there is no other relativity, no spin–orbit coupling and no counterpoise correction. The second continuum is C-PCM, with 1.2 times the van der Waals radii (1.32 Å for H, and at least 2.4 Å for metals) and no surface tensions. The values in a vacuum are on the same structures. There most ions with two or more negative charges don't bind their last electrons, which only the basis holds in. CCSD(T) is a composite estimate of its basis limit in a vacuum, with ωB97M-V's solvation energy added: Hartree–Fock in quadruple zeta, MP2's correlation extrapolated from triple and quadruple zeta (both by PySCF), and Psi4's DLPNO-CCSD(T) less its local MP2 in triple zeta, with its normal cut-offs, but for a tight one on pairs and looser ones on triples. The bases are jun-cc-pV(n+d)Z for H, B to F and Al to Cl, cc-pwCVnZ for the d block, and aug-cc-pwCVnZ less its highest diffuse shell for the heavier p block, with core potentials from Cu on. The d block's outer cores and the heavier p block's d shells are correlated, and other cores are frozen. On 14 small reactions of ours, the local approximation was 0.014 eV (0.6% of their mean size) from canonical CCSD(T) on average, and at most 0.04 eV (3%), and bound every complex a little too weakly.", "charges_and_bond_orders": "Charges, Wiberg's bond orders (both in intrinsic atomic orbitals) and frontier levels are ωB97M-V's in SMD. Atoms are numbered by their lines in that point's own structure, and angles are in degrees.", "free_energies": "A free energy adds to each method's energy the zero-point and thermal terms of a rigid rotor and harmonic oscillator, with Grimme's free-rotor entropy for soft modes, at 1 mol/L. Each state is the lowest arrangement that was found for it, with no symmetry number or entropy of conformers, so values are for one bond. Changes of conformer and of hydrogen bonds, the moves of protons away from an intermediate's centre or within the reactants' and products' complexes, and a metal's uptake of water are all taken to be fast.", "barriers_and_rates": "The barrier is the largest rise in free energy along the path, from the separate reactants, their complex, or any intermediate that is reached before that rise's top. B3LYP-D4, with estimated thermal terms, judges which minima off the path are so reached. But where such a minimum seemed deep enough to raise the barrier, and its way in lay within about 30 kJ/mol of that top, ωB97M-V at 25 °C settles it for all methods. Every method's barrier is along the path that is lowest by ωB97M-V, which needn't be its own lowest. Rates are Eyring's, with no tunnelling or recrossing. The continuum is that of pure water at 25 °C at every temperature, which is a rough stand-in for a hot or concentrated bath, and its own entropy is counted in the energy. Bringing molecules together costs a gas's entropy here, so a barrier from the separate reactants probably grows too fast with temperature, by roughly 15 kJ/mol in 100 K, and these rates give no reliable activation energy."}, "known_errors": "These calculations missed their check against measurements, in every method. On 31 measured rates of molecules in water, ωB97M-V's barriers are 13 kJ/mol (17%) off on average, which is over a hundredfold in rate. It orders 49 of 53 clearly different pairs of molecules' rates rightly, but its differences are about as far off as the measured ones are large. Against 19 etch rates of Si, Ge and their compounds, each taken as one site's barrier, it's 27 kJ/mol (30%) off, and orders only 16 of 21 clear pairs rightly, so it doesn't predict selectivities. Its 22 activation energies are 30 kJ/mol (51%) too low on average. No molecule tested an oxidation, fluoride's attack on Si, or any bond of Si or Ge but Si–O, and nothing tested HfO₂, ZrO₂, a low-k film or any III–V compound but AlN. For metals, ωB97M-V's barriers are 15 kJ/mol (29%) too low on average for eight exchanges on dissolved Al and Ga. Against nine etch rates of metals' oxides they are 44 (54%) too low, and order only 8 of 14 clear pairs rightly. The continuum alone hydrates a small ion too weakly, so with few waters the separate reactants lie too high, by tens of kJ/mol where there are none, and the levels above them are too low. The barrier can still be much higher, with so little water to carry a proton or hydrate the group that leaves. In our own tests, three new searches in place of the one, with an earlier and less thorough way of following them up, moved 102 barriers by 4 kJ/mol (6%) on average, 13 of them by over 10, and by at most 26. Converging and vibrating the structures again in a triple-zeta basis on every atom moved 21 smaller cases' barriers by 1.2 kJ/mol (1.4%) on average, and by at most 4. The forces leave out the grid's response. Adding it, on a finer grid, moved 34 structures' free energies by 0.3 kJ/mol on average (0.4% of a typical barrier), and by at most 3.", "separate_reactants": {"about": "The zero of every level is the cluster alone at 1 mol/L, and the etchant together with its waters at 1 mol/L, each in the continuum. Its metal has taken up no more water there, so the other levels include any that it then binds.", "cluster": {"centre": "Mo6", "centre's_charge": 1.97, "centre's_neighbours": [{"atoms": "Mo6–O5", "group": "O(Mo), which leaves", "length_ang": 1.88, "bond_order": 0.76, "charge": -0.8, "hydrogen_bonds_accepted": 0}, {"atoms": "Mo6–O7", "group": "O", "length_ang": 1.697, "bond_order": 1.72, "charge": -0.62, "hydrogen_bonds_accepted": 0, "angle_from_the_leaving_atom": 110}, {"atoms": "Mo6–O8", "group": "O", "length_ang": 1.695, "bond_order": 1.73, "charge": -0.61, "hydrogen_bonds_accepted": 0, "angle_from_the_leaving_atom": 108}, {"atoms": "Mo6–O9", "group": "OH", "length_ang": 1.867, "bond_order": 0.87, "charge": -0.77, "hydrogen_bonds_accepted": 0, "angle_from_the_leaving_atom": 111}], "highest_filled_eV": -11.493, "lowest_empty_eV": -0.696, "imaginary_modes_counted_as_real_per_cm": ["28i"]}, "etchant_with_its_waters": {"molecules": "HF₂⁻", "highest_filled_eV": -11.583}}, "mechanism": "binding first: the metal takes a new group, beside its waters or in place of one, and the bond breaks afterwards", "lowest_path_found": [{"point": "the reactants' complex", "molecules": "Mo₂H₂O₇ + HF₂⁻", "free_energy_at_25_C_kJ_per_mol": {"ωB97M-V": -20.5, "PBE0-D3(BJ)": -27.7, "r²SCAN-D4": -34.2, "LC-ωPBE-D3(BJ)": -16.7, "ωB97M-V in C-PCM": -27.7}, "energy_without_thermal_terms_by_ωB97M-V_kJ_per_mol": -65.6, "centre": "Mo6", "centre's_charge": 1.95, "centre's_neighbours": [{"atoms": "Mo6–O5", "group": "O(Mo), which leaves", "length_ang": 1.885, "bond_order": 0.76, "charge": -0.81, "hydrogen_bonds_accepted": 0}, {"atoms": "Mo6–O7", "group": "O", "length_ang": 1.701, "bond_order": 1.69, "charge": -0.65, "hydrogen_bonds_accepted": 0, "angle_from_the_leaving_atom": 109}, {"atoms": "Mo6–O8", "group": "O", "length_ang": 1.704, "bond_order": 1.69, "charge": -0.65, "hydrogen_bonds_accepted": 0, "angle_from_the_leaving_atom": 110}, {"atoms": "Mo6–O9", "group": "OH", "length_ang": 1.841, "bond_order": 0.96, "charge": -0.77, "hydrogen_bonds_accepted": 0, "angle_from_the_leaving_atom": 110}]}, {"point": "saddle 1", "what": "Between the two ends of its descents, Mo6–F10 forms.", "unstable_mode_per_cm": "60i", "that_mode_mostly_changes": ["Mo6–F10"], "free_energy_at_25_C_kJ_per_mol": {"ωB97M-V": -9.2, "PBE0-D3(BJ)": -9.2, "r²SCAN-D4": -21.7, "LC-ωPBE-D3(BJ)": -1.6, "ωB97M-V in C-PCM": -24.9}, "energy_without_thermal_terms_by_ωB97M-V_kJ_per_mol": -57.1, "centre": "Mo6", "centre's_charge": 1.94, "centre's_neighbours": [{"atoms": "Mo6–O5", "group": "O(Mo), which leaves", "length_ang": 1.883, "bond_order": 0.76, "charge": -0.81, "hydrogen_bonds_accepted": 0}, {"atoms": "Mo6–O7", "group": "O", "length_ang": 1.699, "bond_order": 1.7, "charge": -0.63, "hydrogen_bonds_accepted": 0, "angle_from_the_leaving_atom": 111}, {"atoms": "Mo6–O8", "group": "O", "length_ang": 1.696, "bond_order": 1.75, "charge": -0.6, "hydrogen_bonds_accepted": 0, "angle_from_the_leaving_atom": 106}, {"atoms": "Mo6–O9", "group": "OH", "length_ang": 1.878, "bond_order": 0.85, "charge": -0.78, "hydrogen_bonds_accepted": 0, "angle_from_the_leaving_atom": 116}, {"atoms": "Mo6–F10", "group": "FH", "length_ang": 2.771, "bond_order": 0.06, "charge": -0.61, "hydrogen_bonds_accepted": 0, "angle_from_the_leaving_atom": 81}]}, {"point": "intermediate 1", "what": "an intermediate with the bond whole, and a new group other than water on the metal", "molecules": "Mo₂H₂O₇F⁻ + HF", "free_energy_at_25_C_kJ_per_mol": {"ωB97M-V": -26.5, "PBE0-D3(BJ)": -24.2, "r²SCAN-D4": -38.4, "LC-ωPBE-D3(BJ)": -18.8, "ωB97M-V in C-PCM": -39.7}, "energy_without_thermal_terms_by_ωB97M-V_kJ_per_mol": -85.1, "centre": "Mo6", "centre's_charge": 1.97, "centre's_neighbours": [{"atoms": "Mo6–O5", "group": "O(Mo), which leaves", "length_ang": 1.866, "bond_order": 0.83, "charge": -0.82, "hydrogen_bonds_accepted": 0}, {"atoms": "Mo6–O7", "group": "O", "length_ang": 1.694, "bond_order": 1.75, "charge": -0.6, "hydrogen_bonds_accepted": 0, "angle_from_the_leaving_atom": 110}, {"atoms": "Mo6–O8", "group": "O", "length_ang": 1.701, "bond_order": 1.75, "charge": -0.6, "hydrogen_bonds_accepted": 0, "angle_from_the_leaving_atom": 100}, {"atoms": "Mo6–O9", "group": "OH₂", "length_ang": 2.364, "bond_order": 0.18, "charge": -0.75, "hydrogen_bonds_accepted": 0, "angle_from_the_leaving_atom": 82}, {"atoms": "Mo6–F10", "group": "F", "length_ang": 1.899, "bond_order": 0.6, "charge": -0.55, "hydrogen_bonds_accepted": 0, "angle_from_the_leaving_atom": 129}]}, {"point": "saddle 2", "what": "Between the two ends of its descents, Mo6–F11 forms, Mo6–O5 breaks and H14 moves from F11 to O3.", "unstable_mode_per_cm": "290i", "that_mode_mostly_changes": ["O3–H14", "F11–H14"], "free_energy_at_25_C_kJ_per_mol": {"ωB97M-V": -18.8, "PBE0-D3(BJ)": -7.2, "r²SCAN-D4": -33.6, "LC-ωPBE-D3(BJ)": -7.9, "ωB97M-V in C-PCM": -44.8}, "energy_without_thermal_terms_by_ωB97M-V_kJ_per_mol": -62.5, "centre": "Mo6", "centre's_charge": 1.92, "centre's_neighbours": [{"atoms": "Mo6–O5", "group": "O(Mo), which leaves", "length_ang": 2.393, "bond_order": 0.18, "charge": -0.74, "hydrogen_bonds_accepted": 0}, {"atoms": "Mo6–O7", "group": "O", "length_ang": 1.7, "bond_order": 1.74, "charge": -0.61, "hydrogen_bonds_accepted": 0, "angle_from_the_leaving_atom": 168}, {"atoms": "Mo6–O8", "group": "O", "length_ang": 1.695, "bond_order": 1.76, "charge": -0.59, "hydrogen_bonds_accepted": 0, "angle_from_the_leaving_atom": 87}, {"atoms": "Mo6–O9", "group": "OH", "length_ang": 1.907, "bond_order": 0.78, "charge": -0.81, "hydrogen_bonds_accepted": 0, "angle_from_the_leaving_atom": 79}, {"atoms": "Mo6–F10", "group": "F", "length_ang": 1.921, "bond_order": 0.56, "charge": -0.57, "hydrogen_bonds_accepted": 0, "angle_from_the_leaving_atom": 76}, {"atoms": "Mo6–F11", "group": "FH", "length_ang": 2.37, "bond_order": 0.15, "charge": -0.58, "hydrogen_bonds_accepted": 0, "angle_from_the_leaving_atom": 83}], "other_changing_bonds": [{"atoms": "O3–H14", "length_ang": 1.239, "bond_order": 0.39}, {"atoms": "F11–H14", "length_ang": 1.121, "bond_order": 0.42}], "other_imaginary_modes_counted_as_real_per_cm": ["21i"]}, {"point": "the products' complex", "molecules": "MoH₃O₄F + MoO₃F⁻", "free_energy_at_25_C_kJ_per_mol": {"ωB97M-V": -34.9, "PBE0-D3(BJ)": -28.2, "r²SCAN-D4": -45.1, "LC-ωPBE-D3(BJ)": -26.3, "ωB97M-V in C-PCM": -55.6}, "energy_without_thermal_terms_by_ωB97M-V_kJ_per_mol": -91.8, "centre": "Mo6", "centre's_charge": 1.95, "centre's_neighbours": [{"atoms": "Mo6–O5", "group": "OH₂(Mo), which leaves", "length_ang": 3.825, "bond_order": 0, "charge": -0.77, "hydrogen_bonds_accepted": 0}, {"atoms": "Mo6–O7", "group": "O", "length_ang": 1.739, "bond_order": 1.44, "charge": -0.75, "hydrogen_bonds_accepted": 1}, {"atoms": "Mo6–O8", "group": "O", "length_ang": 1.733, "bond_order": 1.48, "charge": -0.74, "hydrogen_bonds_accepted": 1}, {"atoms": "Mo6–O9", "group": "O", "length_ang": 1.72, "bond_order": 1.58, "charge": -0.73, "hydrogen_bonds_accepted": 0}, {"atoms": "Mo6–F11", "group": "F", "length_ang": 1.895, "bond_order": 0.6, "charge": -0.56, "hydrogen_bonds_accepted": 0}], "imaginary_modes_counted_as_real_per_cm": ["6i"]}], "barrier": {"at_25_C_kJ_per_mol": {"ωB97M-V": 11.3, "PBE0-D3(BJ)": 20.5, "r²SCAN-D4": 12.5, "LC-ωPBE-D3(BJ)": 15.1, "ωB97M-V in C-PCM": 2.8}, "range_over_the_methods_kJ_per_mol": 17.7, "that_range_as_percent_of_ωB97M-V's_barrier": 156, "by_ωB97M-V_it_runs": "from the reactants' complex to saddle 1", "its_parts_by_ωB97M-V_kJ_per_mol": {"energy_in_a_vacuum": 2.0, "the_continuum": 6.5, "zero_point_energy": 0.6, "thermal_enthalpy": -1.5, "minus_T_times_entropy": 3.7}, "the_same_rise_by_the_structures'_B3LYP-D4_kJ_per_mol": 19.7}, "rates": [{"celsius": 25, "barrier_by_ωB97M-V_kJ_per_mol": 11.3, "log10_of_the_rate_per_second_with_1_mol_per_L_of_etchant": {"ωB97M-V": 10.8, "PBE0-D3(BJ)": 9.2, "r²SCAN-D4": 10.6, "LC-ωPBE-D3(BJ)": 10.1, "ωB97M-V in C-PCM": 12.3}}, {"celsius": 80, "barrier_by_ωB97M-V_kJ_per_mol": 11.7, "log10_of_the_rate_per_second_with_1_mol_per_L_of_etchant": {"ωB97M-V": 11.1, "PBE0-D3(BJ)": 9.9, "r²SCAN-D4": 11.0, "LC-ωPBE-D3(BJ)": 10.6, "ωB97M-V in C-PCM": 12.4}}], "another_path": {"mechanism": "binding first: the metal takes a new group, beside its waters or in place of one, and the bond breaks afterwards", "points": ["the reactants' complex", "saddle 1", "intermediate 1", {"point": "saddle 3", "what": "Between the two ends of its descents, Mo6–F11 forms and H14 moves from F11 to O3.", "unstable_mode_per_cm": "481i", "that_mode_mostly_changes": ["F11–H14", "O3–H14"], "free_energy_at_25_C_kJ_per_mol": {"ωB97M-V": -13.9, "PBE0-D3(BJ)": -3.2, "r²SCAN-D4": -28.7, "LC-ωPBE-D3(BJ)": -3.9, "ωB97M-V in C-PCM": -37.4}, "energy_without_thermal_terms_by_ωB97M-V_kJ_per_mol": -64.8, "centre": "Mo6", "centre's_charge": 1.92, "centre's_neighbours": [{"atoms": "Mo6–O5", "group": "O(Mo), which leaves", "length_ang": 1.905, "bond_order": 0.74, "charge": -0.8, "hydrogen_bonds_accepted": 0}, {"atoms": "Mo6–O7", "group": "O", "length_ang": 1.708, "bond_order": 1.71, "charge": -0.62, "hydrogen_bonds_accepted": 0, "angle_from_the_leaving_atom": 103}, {"atoms": "Mo6–O8", "group": "O", "length_ang": 1.694, "bond_order": 1.8, "charge": -0.57, "hydrogen_bonds_accepted": 0, "angle_from_the_leaving_atom": 101}, {"atoms": "Mo6–O9", "group": "OH₂", "length_ang": 2.21, "bond_order": 0.28, "charge": -0.69, "hydrogen_bonds_accepted": 0, "angle_from_the_leaving_atom": 162}, {"atoms": "Mo6–F10", "group": "F", "length_ang": 1.972, "bond_order": 0.47, "charge": -0.63, "hydrogen_bonds_accepted": 0, "angle_from_the_leaving_atom": 92}, {"atoms": "Mo6–F11", "group": "F", "length_ang": 2.351, "bond_order": 0.16, "charge": -0.61, "hydrogen_bonds_accepted": 1, "angle_from_the_leaving_atom": 85}], "other_changing_bonds": [{"atoms": "O3–H14", "length_ang": 1.184, "bond_order": 0.45}, {"atoms": "F11–H14", "length_ang": 1.177, "bond_order": 0.36}]}, {"point": "intermediate 2", "what": "an intermediate with the bond whole, and a new group other than water on the metal", "molecules": "Mo₂H₃O₇F₂⁻", "free_energy_at_25_C_kJ_per_mol": {"ωB97M-V": -58.5, "PBE0-D3(BJ)": -41.4, "r²SCAN-D4": -65.1, "LC-ωPBE-D3(BJ)": -48.1, "ωB97M-V in C-PCM": -86.3}, "energy_without_thermal_terms_by_ωB97M-V_kJ_per_mol": -117.5, "centre": "Mo6", "centre's_charge": 1.96, "centre's_neighbours": [{"atoms": "Mo6–O5", "group": "O(Mo), which leaves", "length_ang": 2.151, "bond_order": 0.32, "charge": -0.81, "hydrogen_bonds_accepted": 0}, {"atoms": "Mo6–O7", "group": "O", "length_ang": 1.696, "bond_order": 1.77, "charge": -0.58, "hydrogen_bonds_accepted": 0, "angle_from_the_leaving_atom": 94}, {"atoms": "Mo6–O8", "group": "O", "length_ang": 1.705, "bond_order": 1.74, "charge": -0.61, "hydrogen_bonds_accepted": 0, "angle_from_the_leaving_atom": 162}, {"atoms": "Mo6–O9", "group": "OH₂", "length_ang": 2.378, "bond_order": 0.17, "charge": -0.76, "hydrogen_bonds_accepted": 0, "angle_from_the_leaving_atom": 80}, {"atoms": "Mo6–F10", "group": "F", "length_ang": 1.922, "bond_order": 0.57, "charge": -0.57, "hydrogen_bonds_accepted": 0, "angle_from_the_leaving_atom": 81}, {"atoms": "Mo6–F11", "group": "F", "length_ang": 1.919, "bond_order": 0.57, "charge": -0.57, "hydrogen_bonds_accepted": 0, "angle_from_the_leaving_atom": 80}]}, {"point": "saddle 4", "what": "Between the two ends of its descents, Mo6–O5 breaks.", "unstable_mode_per_cm": "43i", "that_mode_mostly_changes": ["O5–Mo6"], "free_energy_at_25_C_kJ_per_mol": {"ωB97M-V": -25.1, "PBE0-D3(BJ)": -14.1, "r²SCAN-D4": -33.7, "LC-ωPBE-D3(BJ)": -17.8, "ωB97M-V in C-PCM": -40.4}, "energy_without_thermal_terms_by_ωB97M-V_kJ_per_mol": -84.3, "centre": "Mo6", "centre's_charge": 2.0, "centre's_neighbours": [{"atoms": "Mo6–O5", "group": "O(Mo), which leaves", "length_ang": 3.429, "bond_order": 0, "charge": -0.76, "hydrogen_bonds_accepted": 0}, {"atoms": "Mo6–O7", "group": "O", "length_ang": 1.691, "bond_order": 1.78, "charge": -0.57, "hydrogen_bonds_accepted": 0, "angle_from_the_leaving_atom": 69}, {"atoms": "Mo6–O8", "group": "O", "length_ang": 1.686, "bond_order": 1.81, "charge": -0.56, "hydrogen_bonds_accepted": 0, "angle_from_the_leaving_atom": 175}, {"atoms": "Mo6–O9", "group": "OH₂", "length_ang": 2.183, "bond_order": 0.31, "charge": -0.73, "hydrogen_bonds_accepted": 0, "angle_from_the_leaving_atom": 71}, {"atoms": "Mo6–F10", "group": "F", "length_ang": 1.908, "bond_order": 0.59, "charge": -0.55, "hydrogen_bonds_accepted": 0, "angle_from_the_leaving_atom": 79}, {"atoms": "Mo6–F11", "group": "F", "length_ang": 1.906, "bond_order": 0.59, "charge": -0.54, "hydrogen_bonds_accepted": 0, "angle_from_the_leaving_atom": 82}], "other_imaginary_modes_counted_as_real_per_cm": ["25i"]}, "the products' complex"], "barrier_at_25_C_kJ_per_mol": {"ωB97M-V": 33.4, "PBE0-D3(BJ)": 27.3, "r²SCAN-D4": 31.4, "LC-ωPBE-D3(BJ)": 30.3, "ωB97M-V in C-PCM": 45.9}}, "other_minima": [{"point": "intermediate 3", "what": "an intermediate with the bond whole, and a new group other than water on the metal", "molecules": "Mo₂H₃O₇F₂⁻", "free_energy_at_25_C_kJ_per_mol": {"ωB97M-V": -27.3, "PBE0-D3(BJ)": -18.1, "r²SCAN-D4": -40.2, "LC-ωPBE-D3(BJ)": -17.0, "ωB97M-V in C-PCM": -48.1}, "energy_without_thermal_terms_by_ωB97M-V_kJ_per_mol": -83.8, "centre": "Mo6", "centre's_charge": 1.93, "centre's_neighbours": [{"atoms": "Mo6–O5", "group": "O(Mo), which leaves", "length_ang": 1.901, "bond_order": 0.75, "charge": -0.83, "hydrogen_bonds_accepted": 0}, {"atoms": "Mo6–O7", "group": "O", "length_ang": 1.692, "bond_order": 1.78, "charge": -0.58, "hydrogen_bonds_accepted": 0, "angle_from_the_leaving_atom": 101}, {"atoms": "Mo6–O8", "group": "OH₂", "length_ang": 2.306, "bond_order": 0.21, "charge": -0.73, "hydrogen_bonds_accepted": 0, "angle_from_the_leaving_atom": 79}, {"atoms": "Mo6–O9", "group": "O", "length_ang": 1.699, "bond_order": 1.75, "charge": -0.59, "hydrogen_bonds_accepted": 0, "angle_from_the_leaving_atom": 101}, {"atoms": "Mo6–F10", "group": "F", "length_ang": 1.917, "bond_order": 0.57, "charge": -0.56, "hydrogen_bonds_accepted": 0, "angle_from_the_leaving_atom": 147}, {"atoms": "Mo6–F11", "group": "FH", "length_ang": 2.522, "bond_order": 0.1, "charge": -0.54, "hydrogen_bonds_accepted": 0, "angle_from_the_leaving_atom": 82}]}], "ways_into_side_wells": [{"from": "intermediate 1", "to": "intermediate 3", "point": "saddle 5", "what": "Between the two ends of its descents, Mo6–F11 forms.", "unstable_mode_per_cm": "78i", "that_mode_mostly_changes": ["Mo6–F11"], "free_energy_at_25_C_kJ_per_mol": {"ωB97M-V": -16.9, "PBE0-D3(BJ)": -11.1, "r²SCAN-D4": -27.6, "LC-ωPBE-D3(BJ)": -8.3, "ωB97M-V in C-PCM": -32.4}, "energy_without_thermal_terms_by_ωB97M-V_kJ_per_mol": -76.0, "centre": "Mo6", "centre's_charge": 1.94, "centre's_neighbours": [{"atoms": "Mo6–O5", "group": "O(Mo), which leaves", "length_ang": 1.885, "bond_order": 0.79, "charge": -0.82, "hydrogen_bonds_accepted": 0}, {"atoms": "Mo6–O7", "group": "O", "length_ang": 1.699, "bond_order": 1.75, "charge": -0.6, "hydrogen_bonds_accepted": 0, "angle_from_the_leaving_atom": 100}, {"atoms": "Mo6–O8", "group": "O", "length_ang": 1.692, "bond_order": 1.77, "charge": -0.58, "hydrogen_bonds_accepted": 0, "angle_from_the_leaving_atom": 104}, {"atoms": "Mo6–O9", "group": "OH₂", "length_ang": 2.276, "bond_order": 0.23, "charge": -0.72, "hydrogen_bonds_accepted": 0, "angle_from_the_leaving_atom": 78}, {"atoms": "Mo6–F10", "group": "F", "length_ang": 1.918, "bond_order": 0.57, "charge": -0.56, "hydrogen_bonds_accepted": 0, "angle_from_the_leaving_atom": 144}, {"atoms": "Mo6–F11", "group": "FH", "length_ang": 3.168, "bond_order": 0.03, "charge": -0.56, "hydrogen_bonds_accepted": 0, "angle_from_the_leaving_atom": 82}]}], "net_reaction": {"about": "That bond's reaction with the neutral reagent, between separate molecules in the continuum with no explicit water, each at 1 mol/L but for water, which is pure. Against eight measured equilibria, ωB97M-V's net reactions are 28 kJ/mol (109%) too favourable for the four in which HF replaces a borate's OH, and 6 (47%) off on average for the rest. Against the NBS tables (Wagman et al., J. Phys. Chem. Ref. Data 11, Suppl. 2, 1982), ωB97M-V in SMD hydrates a lone HF 14 kJ/mol (43%) too weakly, and a water 4 kJ/mol (16%) too strongly, which by itself makes the side with HF too high.", "smiles": "F + [O]=[Mo](=[O])([OH])[O][Mo](=[O])(=[O])[OH] >> [O]=[Mo](=[O])([OH])[F] + [O]=[Mo](=[O])([OH])[OH]", "free_energy_at_25_C_kJ_per_mol": {"ωB97M-V": -15.1, "PBE0-D3(BJ)": -8.4, "r²SCAN-D4": -15.9, "LC-ωPBE-D3(BJ)": -12.6, "CCSD(T)": 0.5, "ωB97M-V in C-PCM": -13.3}, "energy_without_thermal_terms_by_ωB97M-V_kJ_per_mol": -7.0}, "other_saddles_or_held_points": {"about": "These are the structures' own B3LYP-D4 energies, with no thermal terms, above the reactants' complex. None is on the paths above.", "list": [{"between": ["the products' complex", "an intermediate with the bond whole, and a new group other than water on the metal"], "is_a_saddle": true, "energy_kJ_per_mol": 28.9, "changing_bonds_ang": ["O–H 1.11", "O–Mo 2.52", "O–H 1.04", "F–H 1.26", "F–H 1.44"]}, {"between": ["intermediate 1", "an intermediate with the bond whole, and a new group other than water on the metal"], "is_a_saddle": true, "energy_kJ_per_mol": 42.4, "changing_bonds_ang": ["O–H 1.18", "F–H 1.54", "F–H 1.17"]}]}, "starts_in_the_search": 10707, "doubts": ["Some of these results are doubtful; see the notes after them."], "series": ["MO₂(OH)–OMO₂OH, in which what changes is the element M", "MoO₂(OH)–OMoO₂OH with each etchant"], "structures_ang": {"the separate cluster": ["O 0.013 0.832 -2.370", "Mo 0.244 -0.690 -1.662", "O 1.974 -1.318 -1.981", "O -0.847 -1.778 -2.377", "O -0.124 -0.597 0.179", "Mo -0.273 0.577 1.640", "O 0.750 1.913 1.423", "O 0.221 -0.248 3.037", "O -2.016 1.222 1.820", "H 2.702 -0.685 -2.125", "H -2.645 0.774 2.417"], "the reactants' complex": ["O 1.999 0.623 -1.878", "Mo 0.406 1.200 -1.720", "O 0.261 2.251 -0.216", "O 0.025 2.142 -3.088", "O -0.769 -0.270 -1.607", "Mo -1.021 -1.793 -0.524", "O 0.420 -2.698 -0.508", "O -2.273 -2.761 -1.154", "O -1.470 -1.287 1.188", "F 0.321 -0.418 2.739", "F 1.314 1.479 1.943", "H 0.715 1.964 0.650", "H -0.748 -0.965 1.831", "H 0.821 0.532 2.343"], "saddle 1": ["O 2.055 0.558 -1.617", "Mo 0.492 1.231 -1.563", "O 0.403 2.538 -0.267", "O 0.152 1.944 -3.071", "O -0.746 -0.133 -1.185", "Mo -0.996 -1.775 -0.297", "O 0.436 -2.689 -0.320", "O -2.138 -2.633 -1.210", "O -1.769 -1.688 1.413", "F 0.576 -0.514 1.605", "F 1.098 1.683 1.984", "H 0.730 2.278 0.669", "H -1.120 -1.340 2.061", "H 0.827 0.541 1.797"], "intermediate 1": ["O -0.830 1.855 1.846", "Mo -1.541 0.422 1.205", "O -2.794 -0.102 2.265", "O -2.227 0.766 -0.386", "O -0.211 -0.935 1.047", "Mo 1.251 -1.568 0.075", "O 2.679 -1.249 0.928", "O 1.020 -3.243 0.254", "O 1.358 0.689 -0.621", "F 1.519 -1.591 -1.805", "F -0.767 1.462 -2.197", "H -1.418 1.204 -1.467", "H 0.667 0.972 -1.259", "H 1.296 1.319 0.116"], "saddle 2": ["O 1.712 2.584 1.009", "Mo 1.365 1.287 -0.045", "O 0.011 1.719 -1.126", "O 2.880 0.793 -1.047", "O 0.800 -0.091 0.860", "Mo -1.031 -1.589 0.497", "O -2.354 -2.484 -0.083", "O -0.413 -2.525 1.769", "O -1.893 -0.214 1.499", "F 0.196 -2.006 -0.921", "F -1.586 -0.011 -1.183", "H 3.685 1.341 -1.029", "H -2.514 0.356 1.014", "H -0.858 0.841 -1.215"], "the products' complex": ["O -1.381 -0.239 1.344", "Mo -1.085 -1.860 0.493", "O 0.578 -2.146 0.335", "O -1.617 -2.951 1.689", "O -0.905 -0.369 -1.367", "Mo 1.650 2.038 0.154", "O 0.380 1.699 1.292", "O 1.368 1.100 -1.276", "O 3.157 1.568 0.838", "F -2.118 -2.599 -0.933", "F 1.680 3.885 -0.267", "H -0.723 0.521 1.277", "H -0.084 0.185 -1.360", "H -0.900 -0.833 -2.218"], "saddle 3": ["O 3.403 1.638 1.054", "Mo 2.443 0.937 -0.185", "O 1.245 2.129 -0.827", "O 3.483 0.391 -1.437", "O 1.351 -0.441 0.463", "Mo -0.449 -1.045 0.306", "O -0.559 -1.496 -1.338", "O -0.374 -2.529 1.120", "O -2.657 -1.058 0.208", "F -1.038 0.066 1.826", "F -0.852 1.085 -0.603", "H -3.092 -0.452 0.834", "H -3.057 -0.902 -0.665", "H 0.153 1.679 -0.757"], "intermediate 2": ["O 1.094 1.380 2.697", "Mo 1.531 0.607 1.027", "O 1.638 -1.105 1.223", "O 3.019 1.213 0.430", "O 0.249 0.926 -0.170", "Mo -1.361 0.142 -1.361", "O -1.889 1.675 -1.863", "O -2.444 -0.933 -2.120", "O -0.413 -1.878 -0.539", "F -2.203 0.092 0.366", "F 0.095 -0.102 -2.587", "H 1.444 2.259 2.923", "H -1.060 -2.490 -0.154", "H 0.300 -1.785 0.129"], "saddle 4": ["O 2.451 0.899 1.146", "Mo 1.044 -0.125 1.927", "O 1.442 -0.398 3.587", "O 0.855 -1.659 1.082", "O -0.456 0.726 1.803", "Mo -0.971 0.635 -1.586", "O -0.818 2.230 -1.047", "O -1.281 0.713 -3.241", "O -0.873 -1.403 -0.809", "F -2.735 0.326 -0.927", "F 0.888 0.215 -1.600", "H 2.338 1.161 0.215", "H -1.716 -1.743 -0.462", "H -0.169 -1.577 -0.088"], "intermediate 3": ["O 0.078 1.981 -1.448", "Mo 1.507 1.503 -0.511", "O 2.934 1.633 -1.470", "O 1.667 2.510 0.882", "O 1.162 -0.284 -0.009", "Mo -0.174 -1.636 0.030", "O 0.537 -2.776 1.058", "O -0.915 -0.226 1.698", "O -0.001 -2.297 -1.525", "F -2.026 -2.056 0.291", "F -1.482 0.135 -1.201", "H -0.512 0.655 1.780", "H -1.875 -0.098 1.778", "H -0.900 0.956 -1.355"], "saddle 5": ["O -1.939 1.166 -1.102", "Mo -1.793 -0.587 -1.008", "O -3.346 -1.301 -0.769", "O -1.111 -1.190 -2.477", "O -0.629 -0.997 0.436", "Mo 0.751 -0.287 1.505", "O -0.175 0.571 2.642", "O 1.350 -1.634 2.334", "O 1.789 -0.479 -0.511", "F 2.234 0.929 1.515", "F -0.057 2.372 -0.016", "H 2.449 0.192 -0.755", "H 1.289 -0.696 -1.317", "H -0.813 1.940 -0.476"]}, "notes_on_the_results": {"doubts": ["Another path's highest level is nearly as low, and its barrier differs by over 10 kJ/mol. Which of the two is taken is uncertain."]}, "run_times": ["search by a learned potential (OrbMol-v2) plus a model of solvation, 5 runs (3 to 14 atoms): 32 to 1,049 s each on 16 vCPUs (AMD EPYC, Intel Xeon).", "convergence of saddles, with the descents to their ends, by B3LYP-D4 in C-PCM water, in PySCF, 12 runs (14 atoms): 373 to 939 s each on 8 vCPUs (AMD EPYC, Intel Xeon).", "relaxation of the lowest candidates by B3LYP-D4 in C-PCM water, in PySCF, 9 runs (11 to 14 atoms): 147 to 1,212 s each on 8 vCPUs (AMD EPYC, Intel Xeon).", "vibrations by B3LYP-D4 in C-PCM water, in PySCF, 14 runs (11 to 14 atoms): 165 to 643 s each on 16 vCPUs (AMD EPYC, Intel Xeon).", "def2-TZVPD single points in PySCF, in four functionals in SMD water, and in ωB97M-V also in C-PCM and a vacuum, 23 runs (2 to 14 atoms): 11 to 877 s each on 4 vCPUs (AMD EPYC, Intel Xeon).", "search by a learned potential (OrbMol-v2) plus a model of solvation, 4 runs (2 to 7 atoms): 11 to 157 s each on 4 vCPUs (AMD EPYC).", "relaxation of the lowest candidates by B3LYP-D4 in C-PCM water, in PySCF, 5 runs (2 to 7 atoms): 12 to 100 s each on 4 vCPUs (AMD EPYC).", "vibrations by B3LYP-D4 in C-PCM water, in PySCF, 4 runs (2 to 7 atoms): 6 to 69 s each on 4 vCPUs (AMD EPYC, Intel Xeon)."]}